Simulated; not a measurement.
{"formula": "Ta10Ga6C", "space_group": "P-31m", "property": "surface energy and work function", "of": {"face": "(0 0 0 1)", "termination": "half a plane of Ta, with Ta3Ga3 at 1.31 Å beneath it as cut"}, "method": {"name": "r²SCAN on a slab", "program": "dft", "known_error": "In our r²SCAN tests, work functions were 0.2 eV too low on average and up to 0.7 (37 faces of 16 crystals), and five elements' mean surface energies within 21% of measurement; compounds' are untested."}, "notes": ["The surface stress is rough: in our test on one face of a metal, it went from 0.8 to 1.9 N/m with the mesh and the thickness.", "The cut leaves half of one plane on each side, and a face that ends in a whole plane can have very different values.", "The cut breaks 27.4 Ta–Ta (2.63 to 3.28 Å), 23.5 Ta–Ga (2.68 to 2.90 Å) and 5.9 Ga–Ga (3.00 Å) bonds per nm², for the two new faces together.", "The slab is bare and stoichiometric. A learned potential (PET-OMat) chose its cut and starting positions, from which r²SCAN relaxed it. A reconstruction may have been missed, and no other thickness was tried.", "The values leave out spin–orbit coupling."], "values": {"surface_energy_J_per_m2": 2.4, "work_function_eV": 3.79, "tensile_surface_stress_averaged_over_directions_N_per_m": 3.8, "outer_atoms_move_out_from_slab_middle_A": {"Ta": -0.04}}, "structure": {"cell": {"a": 7.682, "c": 5.259}, "sites": [["Ta", "2c", "1/3", "2/3", 0], ["Ta", "2d", "1/3", "2/3", 0.5], ["Ta", "6k", 0.2366, 0, 0.2494], ["Ga", "6k", 0.4013, 0, 0.7465], ["C", "1a", 0, 0, 0]], "relaxed_in": "r²SCAN", "starting_structure": "a guess, made by putting other elements into another crystal's structure, and relaxing or resizing it with learned potentials", "slab": {"atoms": 34, "thickness_A": 10.5, "surface_cell": {"a": 7.68, "b": 7.68, "gamma": 120.0}}}, "ground_state": {"method": "r²SCAN", "program": "dft", "energy_above_hull_meV_per_atom": 0, "magnetic_order": "none"}, "notes_on_the_results": {"notes": ["Another cut of this face gives 2.46 J/m², as the mean of its two sides."]}, "run_times": {"this_property": ["The learned potential PET-OMat, first guess at the structure, which DFT may not use (17 atoms): 10 s on 4 vCPUs (Intel Xeon).", "The learned potential PET-OMat, screening and relaxations of candidate slabs, 3 runs (at most 112 atoms): from 63 s (1 face) to 2.9 min (13 faces) on 16 vCPUs, summing to 5.8 min.", "r²SCAN relaxation in a fixed cell, 5 runs (cell with vacuum): from 23 s (34 atoms, 25 k-points, 7 steps) to 4.6 min (102 atoms, 12 k-points, 8 steps) on 16 vCPUs (AMD EPYC), summing to 7.5 min.", "r²SCAN single point, 9 runs: from 19 s (17 atoms, 832 k-points) to 3.2 min (102 atoms, 24 k-points, cell with vacuum) on 16 vCPUs (AMD EPYC), summing to 12 min.", "Together these used 6.7 vCPU-hours.", "These runs were for 5 cuts of its faces together."]}}